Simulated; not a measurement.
{"formula": "Sc", "space_group": "P6_3/mmc", "property": "optical response and colour of a metal", "method": {"name": "r²SCAN", "program": "dft", "known_error": "In our tests on 21 metals, its reflectance near 633 nm missed the measured one by 4 percentage points in the median, but by 19 to 28 in copper, TiN and AuAl₂, and in an earlier test by 38 in VN."}, "notes": ["The spectrum is that of independent particles, without local fields or spin–orbit coupling. The free electrons' damping isn't calculated, but taken as 0.1 eV. The transitions between bands are smeared by 0.1 eV, and their lifetimes, which would smooth peaks and dips, are left out.", "A reflectance is a flat surface's at normal incidence, and the colour is that of its mirror reflection in daylight. They and ε are means over polarisations. The film is free-standing and has that mean ε, and the sunlight is AM1.5G. The sphere is far smaller than the wavelength, and a value for a range is a mean over photon energy. The dip is the lowest clear local minimum from 390 to 750 nm, and its place is only rough.", "These are the figures of the magnetic order that is given, and can change much with that order. The plasma energy and colour can be far off if the moments are false.", "The lowest plasmon is taken as the first energy at which ε₁ rises through zero with an ε₂ under 2, or under 5 if that zero is sharp. The strongest peak of energy loss can lie far higher.", "The remaining notes are on the crystal's structure and ground state.", "r²SCAN can give a metal moments that are too large, or that the real one lacks, and can choose the wrong order."], "structure": {"cell": {"a": 3.287, "c": 5.333}, "sites": [["Sc", "2c", "1/3", "2/3", 0.25]], "relaxed_in": "r²SCAN", "starting_structure": "a measured one from the Crystallography Open Database"}, "values": {"unscreened_plasma_energy_of_free_electrons_eV": 3.18, "least_unscreened_plasma_energy_over_polarisations_eV": 2.8, "polarisation_of_plasmon_and_onset": "along c", "lowest_plasmon_eV": 6.99, "interband_onset_eV": null, "reflectance_percent": {"450 nm": 59, "550 nm": 54, "633 nm": 53, "650 nm": 52}, "permittivity_at_633_nm": {"ε1": 1.4, "ε2": 21}, "dip_in_reflectance": {"wavelength_nm": 740, "reflectance_percent": 51}, "interband_ε2": {"0.5 eV": 21, "0.75 eV": 27, "1 eV": 26, "1.25 eV": 23, "1.5 eV": 20, "2 eV": 20, "3 eV": 8.9, "5 eV": 2.4}, "colour_CIELAB": {"L*": 78, "a*": 2, "b*": -4, "C*": 4}, "sunlight_absorbed_by_an_opaque_piece_percent": 46, "daylight_through_a_10_nm_film_percent": 24, "width_of_hyperbolic_range_eV": 0.0, "absorption_of_a_small_sphere_in_water_um2_per_um3": {"400 to 700 nm": 18, "700 to 1350 nm": 5.9}, "mean_interband_ε2_from_800_to_2500_nm": 24}, "ground_state": {"method": "r²SCAN", "program": "dft", "energy_above_hull_meV_per_atom": 0, "magnetic_order": "ferromagnetic"}, "notes_on_the_results": {"notes": ["The free electrons' plasma energy is 3.18 eV (2.8 across c and 3.8 along c). The plasmon is given for light polarised along c, where the crystal conducts best. That polarisation's ε₁ first rises through zero at 0.62 eV, but with an ε₂ of 17 that is too damped to count as a plasmon. The lowest zero that is sharp, or has little loss, is the plasmon at 6.99 eV. By axis, the lowest plasmons are: 7.41 eV (a zero at 0.43 eV is too damped) across c and 6.99 eV (a zero at 0.62 eV is too damped) along c.", "Up to 8 eV, the mean ε₂ of the transitions between bands has local peaks of 28 at 0.9 eV, 7.5 at 4.1 eV and 6.3 at 6.2 eV. For light polarised along c, the ε₂ of the transitions between bands is already over 1 at 0.3 eV, the lowest energy that is looked at, so no onset is given. A clear window, in which it stays under 1 just above the plasmon, is looked for only where the plasmon lies under 5 eV.", "At 633 nm, by axis, ε is −0.12 + 22i across c and 4.4 + 18i along c. Depending on the polarisation, it reflects 55% across c and 48% along c, a contrast of 7 points.", "Between 0.5 and 5 eV, a small sphere of it in water absorbs with its most prominent peak at 4.88 eV, where its cross-section for each volume is 185 μm² per μm³ and ε is −2.9 + 2.7i. The sphere's plasmon needs ε₁ near −3.5 and a small ε₂.", "From 1.00 eV to 1.64 eV, ε₁ is negative for one polarisation and positive for another, and that is the widest of several such stretches. But to count as hyperbolic it has to be larger in size than ε₂ in both, and no such range is 0.05 eV wide. Within that stretch it comes nearest at 1.52 eV, where ε is 5.2 + 21i across c and −1.8 + 18i along c."]}, "run_times": {"this_property": ["r²SCAN single point with independent-particle optics (2 atoms, 5,600 k-points, 25 empty bands, spin-polarised): 2.9 min on 4 vCPUs (AMD EPYC)."]}}